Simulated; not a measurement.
{"formula": "Y3Pt3Zn", "space_group": "Cmcm", "property": "plasma frequency and Fermi velocity", "method": {"name": "r²SCAN", "program": "The DFT code and BoltzTraP2 26.3.1", "known_error": "In our tests on 28 metals, its plasma frequencies missed the measured ones by 13% in the median and were mostly too high, most of all in the magnets Fe and FeSn, at 1.7 and 2.6 times the measured."}, "notes": ["BoltzTraP2 interpolated the bands from 2320 irreducible k-points. The sums over the Fermi surface are at 300 K, without spin–orbit coupling. The plasma frequency is Drude's, unscreened. All electrons are taken to have one mean free path λ, which isn't calculated. Correlations that make electrons heavier are left out."], "structure": {"cell": {"a": 4.077, "b": 10.37, "c": 14.035}, "sites": [["Y", "4c", 0, 0.0304, 0.25], ["Y", "8f", 0, 0.3023, 0.1064], ["Pt", "4c", 0, 0.7559, 0.25], ["Pt", "8f", 0, 0.4116, 0.5903], ["Zn", "4a", 0, 0, 0]], "relaxed_in": "r²SCAN", "starting_structure": "a calculated one from the Alexandria database"}, "values": {"plasma_frequency_eV": 3.41, "rms_fermi_velocity_1e5_m_per_s": 3.95, "resistivity_times_mean_free_path_1e-16_ohm_m2": 18.8, "lowest_plasma_frequency_eV": 2.16, "highest_plasma_frequency_eV": 4.66, "resistivity_times_mean_free_path_along_best_axis_1e-16_ohm_m2": 11.5, "resistivity_times_mean_free_path_along_worst_axis_1e-16_ohm_m2": 38.5}, "ground_state": {"method": "r²SCAN", "program": "dft", "energy_above_hull_meV_per_atom": 50, "magnetic_order": "none"}, "notes_on_the_results": {"notes": ["The plasma frequency is 4.66 eV along a, 2.91 along c and 2.16 along b, with a root mean square of 3.41. On their own k-mesh, these sums have 0.60 states per eV and atom at the Fermi level.", "The resistivity times λ is 11.5 × 10⁻¹⁶ Ω m² along a, 21.1 along c and 38.5 along b, with a harmonic mean of 18.8."]}, "run_times": {"this_property": ["r²SCAN single point with band energies, 11 runs (14 atoms, 160 k-points): from 20 s to 65 s (both of those: bands at 320 k-points) on 16 vCPUs, summing to 6.0 min.", "BoltzTraP2, band interpolation and Boltzmann transport, 5 runs (14 atoms, 10 bands): from 3 s (60 irreducible k-points) to 41 s (2,320 irreducible k-points) on 4 vCPUs (AMD EPYC), summing to 60 s.", "Together these used 1.7 vCPU-hours."]}}